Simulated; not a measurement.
{"series": "Core levels after adsorption of the methylaluminium chlorides on α-quartz SiO₂(0001) with 9.7 geminal silanols per nm²", "what_changes": "the number of Cl", "about": "These values are gathered from the members' own records, and the series may have further members that aren't given here. A pair of members is compared in the methods that have both. The methods disagree on it if two put it in opposite orders, each by more than any stated margin, and it's otherwise too close to tell if one is within that margin. Signs are counted likewise. A percentage is null where the mean size is within the margin. Agreement between methods doesn't show that they're right.", "quantities": [{"quantity": "Al 2p3/2 binding energy from the clean face's vacuum level, in eV", "methods_and_checks": ["Plane-wave PAW DFT in VASP 6.6.1, as the difference of total energies with and without a core hole, corrected on a surface for the hole's periodic images. Each functional takes the same structure, which r²SCAN+rVV10 in our DFT code relaxed, mostly from a learned potential's proposal. Each element's binding energies are tied to one measured line, so the functionals' agreement on their size shows little, and it's their changes between members that test them. The runs have a frozen core, and on our test molecules r²SCAN's 2p shifts of Al, Si, P and S were on average 6 to 7% larger than all-electron PySCF's, by up to 0.6 eV, and some metals' were off by as large a share or more. A small shift whose initial- and final-state parts nearly cancel can be off by a larger one. A member with unlike atoms of an element gives the sort that its note names. Unless the quantity names an element, that atom can be of another element from one member to the next, as the one that binds comes first. Outside metals each face has its own zero, its vacuum level, so a change of binding energy between faces includes that of their potentials, and spectra wouldn't show it as it stands. Members can differ in their site and coverage, and their own records have the known errors."], "members": [{"member": "AlMe3", "note": "2p3/2 of Al in AlMe3, bonded to 3 C, and to O of the surface; its sort is unchecked against measurements", "r²SCAN": 77.9, "HSE06": 77.84, "PBEsol": 77.81}, {"member": "AlMe2Cl", "note": "2p3/2 of Al in AlMe2Cl, bonded to 2 C and Cl, and to O of the surface; its sort is unchecked against measurements", "r²SCAN": 78.9, "HSE06": 78.85, "PBEsol": 78.76}, {"member": "AlCl3", "note": "2p3/2 of Al in AlCl3, bonded to 3 Cl, and to O of the surface; its sort is unchecked against measurements", "r²SCAN": 80.85, "HSE06": 80.81, "PBEsol": 80.57}], "agreement": {"margin": 0.1, "all methods": {"on_each_member's_sign": {"agree": 3, "disagree": 0}, "on_each_pair's_order": {"agree": 3, "disagree": 0}}, "HSE06 against r²SCAN": {"on_each_member's_sign": {"agree": 3, "disagree": 0}, "on_each_pair's_order": {"agree": 3, "disagree": 0}, "mean_difference": -0.05, "mean_absolute_difference_as_percent_of_the_mean_size": 0.1, "mean_absolute_difference_in_changes_between_members_as_percent_of_their_mean_size": 0.7}, "PBEsol against r²SCAN": {"on_each_member's_sign": {"agree": 3, "disagree": 0}, "on_each_pair's_order": {"agree": 3, "disagree": 0}, "mean_difference": -0.17, "mean_absolute_difference_as_percent_of_the_mean_size": 0.2, "mean_absolute_difference_in_changes_between_members_as_percent_of_their_mean_size": 6.4}}}, {"quantity": "shift of the named atom's line from the free molecule's, in eV", "methods_and_checks": ["Plane-wave PAW DFT in VASP 6.6.1, as the difference of total energies with and without a core hole, corrected on a surface for the hole's periodic images. Each functional takes the same structure, which r²SCAN+rVV10 in our DFT code relaxed, mostly from a learned potential's proposal. Each element's binding energies are tied to one measured line, so the functionals' agreement on their size shows little, and it's their changes between members that test them. The runs have a frozen core, and on our test molecules r²SCAN's 2p shifts of Al, Si, P and S were on average 6 to 7% larger than all-electron PySCF's, by up to 0.6 eV, and some metals' were off by as large a share or more. A small shift whose initial- and final-state parts nearly cancel can be off by a larger one. A member with unlike atoms of an element gives the sort that its note names. Unless the quantity names an element, that atom can be of another element from one member to the next, as the one that binds comes first. Outside metals each face has its own zero, its vacuum level, so a change of binding energy between faces includes that of their potentials, and spectra wouldn't show it as it stands. Members can differ in their site and coverage, and their own records have the known errors."], "members": [{"member": "AlMe3", "note": "2p3/2 of Al in AlMe3, bonded to 3 C, and to O of the surface; counted from free AlMe3's Al bonded to 3 C; its sort is unchecked against measurements", "r²SCAN": -1.44, "HSE06": -1.46, "PBEsol": -1.51}, {"member": "AlMe2Cl", "note": "2p3/2 of Al in AlMe2Cl, bonded to 2 C and Cl, and to O of the surface; counted from free AlMe2Cl's Al bonded to 2 C and Cl; its sort is unchecked against measurements", "r²SCAN": -1.55, "HSE06": -1.58, "PBEsol": -1.61}, {"member": "AlCl3", "note": "2p3/2 of Al in AlCl3, bonded to 3 Cl, and to O of the surface; counted from free AlCl3's Al bonded to 3 Cl; its sort is unchecked against measurements", "r²SCAN": -1.79, "HSE06": -1.83, "PBEsol": -1.84}], "agreement": {"margin": 0.1, "all methods": {"on_each_member's_sign": {"agree": 3, "disagree": 0}, "on_each_pair's_order": {"agree": 2, "disagree": 0, "too_close_to_tell": 1}}, "HSE06 against r²SCAN": {"on_each_member's_sign": {"agree": 3, "disagree": 0}, "on_each_pair's_order": {"agree": 3, "disagree": 0}, "mean_difference": -0.03, "mean_absolute_difference_as_percent_of_the_mean_size": 1.9, "mean_absolute_difference_in_changes_between_members_as_percent_of_their_mean_size": 5.7}, "PBEsol against r²SCAN": {"on_each_member's_sign": {"agree": 3, "disagree": 0}, "on_each_pair's_order": {"agree": 2, "disagree": 0, "too_close_to_tell": 1}, "mean_difference": -0.06, "mean_absolute_difference_as_percent_of_the_mean_size": 3.8, "mean_absolute_difference_in_changes_between_members_as_percent_of_their_mean_size": 5.7}}}, {"quantity": "C 1s binding energy from the clean face's vacuum level, in eV", "methods_and_checks": ["Plane-wave PAW DFT in VASP 6.6.1, as the difference of total energies with and without a core hole, corrected on a surface for the hole's periodic images. Each functional takes the same structure, which r²SCAN+rVV10 in our DFT code relaxed, mostly from a learned potential's proposal. Each element's binding energies are tied to one measured line, so the functionals' agreement on their size shows little, and it's their changes between members that test them. The runs have a frozen core, and on our test molecules r²SCAN's 2p shifts of Al, Si, P and S were on average 6 to 7% larger than all-electron PySCF's, by up to 0.6 eV, and some metals' were off by as large a share or more. A small shift whose initial- and final-state parts nearly cancel can be off by a larger one. A member with unlike atoms of an element gives the sort that its note names. Unless the quantity names an element, that atom can be of another element from one member to the next, as the one that binds comes first. Outside metals each face has its own zero, its vacuum level, so a change of binding energy between faces includes that of their potentials, and spectra wouldn't show it as it stands. Members can differ in their site and coverage, and their own records have the known errors."], "members": [{"member": "AlMe3", "note": "1s of C in AlMe3, bonded to 3 H and Al; its sort is unchecked against measurements", "r²SCAN": 288.3, "HSE06": 288.32, "PBEsol": 288.35}, {"member": "AlMe2Cl", "note": "1s of C in AlMe2Cl, bonded to 3 H and Al; its sort is unchecked against measurements", "r²SCAN": 288.53, "HSE06": 288.56, "PBEsol": 288.6}], "agreement": {"margin": 0.1, "all methods": {"on_each_member's_sign": {"agree": 2, "disagree": 0}, "on_each_pair's_order": {"agree": 1, "disagree": 0}}, "HSE06 against r²SCAN": {"on_each_member's_sign": {"agree": 2, "disagree": 0}, "on_each_pair's_order": {"agree": 1, "disagree": 0}, "mean_difference": 0.025, "mean_absolute_difference_as_percent_of_the_mean_size": 0.0, "mean_absolute_difference_in_changes_between_members_as_percent_of_their_mean_size": 4.3}, "PBEsol against r²SCAN": {"on_each_member's_sign": {"agree": 2, "disagree": 0}, "on_each_pair's_order": {"agree": 1, "disagree": 0}, "mean_difference": 0.06, "mean_absolute_difference_as_percent_of_the_mean_size": 0.0, "mean_absolute_difference_in_changes_between_members_as_percent_of_their_mean_size": 8.7}}}, {"quantity": "shift from the substrate's own line, of a surface atom that the species has changed, in eV", "methods_and_checks": ["Plane-wave PAW DFT in VASP 6.6.1, as the difference of total energies with and without a core hole, corrected on a surface for the hole's periodic images. Each functional takes the same structure, which r²SCAN+rVV10 in our DFT code relaxed, mostly from a learned potential's proposal. Each element's binding energies are tied to one measured line, so the functionals' agreement on their size shows little, and it's their changes between members that test them. The runs have a frozen core, and on our test molecules r²SCAN's 2p shifts of Al, Si, P and S were on average 6 to 7% larger than all-electron PySCF's, by up to 0.6 eV, and some metals' were off by as large a share or more. A small shift whose initial- and final-state parts nearly cancel can be off by a larger one. A member with unlike atoms of an element gives the sort that its note names. Unless the quantity names an element, that atom can be of another element from one member to the next, as the one that binds comes first. Outside metals each face has its own zero, its vacuum level, so a change of binding energy between faces includes that of their potentials, and spectra wouldn't show it as it stands. Members can differ in their site and coverage, and their own records have the known errors."], "members": [{"member": "AlMe3", "note": "1s of surface O bonded to H and Si, and to Al of the species; its sort is unchecked against measurements", "r²SCAN": 0.8, "HSE06": 0.79, "PBEsol": 0.72}, {"member": "AlMe2Cl", "note": "1s of surface O bonded to H and Si, and to Al of the species; its sort is unchecked against measurements", "r²SCAN": 0.97, "HSE06": 0.96, "PBEsol": 0.89}, {"member": "AlCl3", "note": "1s of surface O bonded to H and Si, and to Al of the species; its sort is unchecked against measurements", "r²SCAN": 1.52, "HSE06": 1.54, "PBEsol": 1.42}], "agreement": {"margin": 0.1, "all methods": {"on_each_member's_sign": {"agree": 3, "disagree": 0}, "on_each_pair's_order": {"agree": 3, "disagree": 0}}, "HSE06 against r²SCAN": {"on_each_member's_sign": {"agree": 3, "disagree": 0}, "on_each_pair's_order": {"agree": 3, "disagree": 0}, "mean_difference": 0.0, "mean_absolute_difference_as_percent_of_the_mean_size": 1.2, "mean_absolute_difference_in_changes_between_members_as_percent_of_their_mean_size": 4.2}, "PBEsol against r²SCAN": {"on_each_member's_sign": {"agree": 3, "disagree": 0}, "on_each_pair's_order": {"agree": 3, "disagree": 0}, "mean_difference": -0.0867, "mean_absolute_difference_as_percent_of_the_mean_size": 7.9, "mean_absolute_difference_in_changes_between_members_as_percent_of_their_mean_size": 2.8}}}, {"quantity": "Cl 2p3/2 binding energy from the clean face's vacuum level, in eV", "methods_and_checks": ["Plane-wave PAW DFT in VASP 6.6.1, as the difference of total energies with and without a core hole, corrected on a surface for the hole's periodic images. Each functional takes the same structure, which r²SCAN+rVV10 in our DFT code relaxed, mostly from a learned potential's proposal. Each element's binding energies are tied to one measured line, so the functionals' agreement on their size shows little, and it's their changes between members that test them. The runs have a frozen core, and on our test molecules r²SCAN's 2p shifts of Al, Si, P and S were on average 6 to 7% larger than all-electron PySCF's, by up to 0.6 eV, and some metals' were off by as large a share or more. A small shift whose initial- and final-state parts nearly cancel can be off by a larger one. A member with unlike atoms of an element gives the sort that its note names. Unless the quantity names an element, that atom can be of another element from one member to the next, as the one that binds comes first. Outside metals each face has its own zero, its vacuum level, so a change of binding energy between faces includes that of their potentials, and spectra wouldn't show it as it stands. Members can differ in their site and coverage, and their own records have the known errors."], "members": [{"member": "AlMe2Cl", "note": "2p3/2 of Cl in AlMe2Cl, bonded to Al; its sort is unchecked against measurements", "r²SCAN": 204.26, "HSE06": 204.22, "PBEsol": 204.26}, {"member": "AlCl3", "note": "2p3/2 of Cl in AlCl3, bonded to Al; its sort is unchecked against measurements", "r²SCAN": 204.76, "HSE06": 204.74, "PBEsol": 204.74}], "agreement": {"margin": 0.1, "all methods": {"on_each_member's_sign": {"agree": 2, "disagree": 0}, "on_each_pair's_order": {"agree": 1, "disagree": 0}}, "HSE06 against r²SCAN": {"on_each_member's_sign": {"agree": 2, "disagree": 0}, "on_each_pair's_order": {"agree": 1, "disagree": 0}, "mean_difference": -0.03, "mean_absolute_difference_as_percent_of_the_mean_size": 0.0, "mean_absolute_difference_in_changes_between_members_as_percent_of_their_mean_size": 4.0}, "PBEsol against r²SCAN": {"on_each_member's_sign": {"agree": 2, "disagree": 0}, "on_each_pair's_order": {"agree": 1, "disagree": 0}, "mean_difference": -0.01, "mean_absolute_difference_as_percent_of_the_mean_size": 0.0, "mean_absolute_difference_in_changes_between_members_as_percent_of_their_mean_size": 4.0}}}]}